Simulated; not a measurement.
{"formula": "CuGaZrS3", "space_group": "Cmcm", "property": "electric field gradients and quadrupole couplings", "method": {"name": "r²SCAN", "program": "dft", "known_error": "In our tests on 74 crystals, 83 quadrupole couplings of various elements lay typically 10% from the measured ones, and within 25% four times in five, though small ones can be far off."}, "notes": ["The gradients are for atoms at rest. Vzz is the tensor's principal value of largest size. A coupling is the size of eQVzz/h, for the isotope's tabulated quadrupole moment Q (Stone, IAEA, INDC(NDS)-0833, 2021). A site's number counts its element's sites in the structure's order.", "The remaining notes are on the crystal's structure and ground state.", "r²SCAN puts Cu's and Ag's filled d levels too high, so such a compound's gap is typically 0.6 to 1.1 eV too narrow, and can close."], "values": {"sites": {"Cu": {"Vzz_1e21_V_per_m2": 0.59, "asymmetry": 0.24, "Vzz_axis": "along a", "isotope": "63Cu", "quadrupole_coupling_size_MHz": 3.15, "highest_NQR_line_MHz": 1.59}, "Ga": {"Vzz_1e21_V_per_m2": 1.93, "asymmetry": 0.29, "isotope": "69Ga", "quadrupole_coupling_size_MHz": 7.96, "highest_NQR_line_MHz": 4.04}, "Zr": {"Vzz_1e21_V_per_m2": 3.91, "asymmetry": 0.16, "isotope": "91Zr", "quadrupole_coupling_size_MHz": 16.6, "highest_NQR_line_MHz": 4.96}, "S1": {"Vzz_1e21_V_per_m2": -2.98, "asymmetry": 0.22, "isotope": "33S", "quadrupole_coupling_size_MHz": 5.0, "highest_NQR_line_MHz": 2.52}, "S2": {"Vzz_1e21_V_per_m2": 3.88, "asymmetry": 0.14, "isotope": "33S", "quadrupole_coupling_size_MHz": 6.52, "highest_NQR_line_MHz": 3.27}}}, "structure": {"cell": {"a": 3.7, "b": 13.214, "c": 9.759}, "sites": [["Cu", "4c", 0, 0.4624, 0.25], ["Ga", "4c", 0, 0.7372, 0.25], ["Zr", "4a", 0, 0, 0], ["S", "4c", 0, 0.0709, 0.25], ["S", "8f", 0, 0.3694, 0.0548]], "relaxed_in": "r²SCAN", "starting_structure": "a calculated one from the Alexandria database"}, "ground_state": {"method": "r²SCAN", "program": "dft", "energy_above_hull_meV_per_atom": 135, "magnetic_order": "none"}, "notes_on_the_results": {"notes": ["By Löwdin's projections, Cu's d orbitals hold 9.71 electrons, and dxy + dx²−y² − (dxz + dyz)/2 − dz² is −0.04, with z along the axis of Vzz. These counts move charge from anions to cations, so they compare only between sites with like neighbours, and to about 0.03 electron. A positive imbalance makes Vzz more positive, but uneven p orbitals, which aren't counted, often outweigh it."]}, "run_times": {"this_property": ["r²SCAN single point with electric field gradients (12 atoms, 160 k-points): 17 s on 4 vCPUs (AMD EPYC).", "r²SCAN single point (12 atoms, 160 k-points): 17 s on 4 vCPUs (AMD EPYC).", "Together these used 2.3 vCPU-minutes."]}}